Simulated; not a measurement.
{"material": "amorphous Ge₃₄As₂₁Se₄₅", "family": "selector and phase-change alloys", "design": {"base": "Se", "second": "Ge", "second_percent": 34, "third": "As", "third_percent": 21, "fourth": null, "fourth_percent": 0}, "nominal_atomic_percent": {"As": 21.0, "Ge": 34.0, "Se": 45.0}, "method": "One cell of this glass, which learned potentials quenched from the melt and DFT then relaxed. One cell's values scatter about the glass's. The melts were cooled under a load, which was chosen to bring six trial glasses near their measured densities. So fast a quench leaves more disorder than a real glass has, and the composition may really crystallise or unmix. VASP then calculated the cells in r²SCAN+rVV10 at one k-point, without spin. A cell counts as relaxed if no force is over 0.15 eV/Å. A learned potential proposes how the ions follow a strain or a field, and directions in which it slides are pinned. That can leave one cell's modulus a fifth too high. The moduli are Voigt's averages, an upper bound. Neighbours are counted within 0.4 Å of the sum of their covalent radii but not across four-membered rings, and their means are over the atoms. The mean bond length averages each kind of bond's median. The formation energy is from the elements' crystals and molecules, whose runs had their own cutoff and k-meshes, with no correction. The electrons' responses are plain r²SCAN's. The spectrum is of independent electrons on a finer mesh, with the empty bands raised by HSE06's shift. Tauc's line is fitted where α is 100,000 to 400,000 per cm. The index is at 1550 nm, from that spectrum alone. The index leaves out the defects' absorption, below the Tauc gap or under 0.25 eV in r²SCAN. A nearly gapless cell's index can be a fifth from the others'.", "check_against_measurements": {"summary": "Against measurements on chalcogenide films and glasses, this method's mean error, and its root-mean-square error in a change, were: density 3% low and 4% (32 cases, and 1 with no value); Young's modulus 14% low and 20% (32 cases); index 7% high and 11% (18 cases); dielectric constant κ 4% high and 24% (8 cases, and 2 with no value); Tauc gap 22% low and 29% (27 cases). Over amorphous materials of all sorts, they were 1% high and 2% for 50 bond lengths, and 1% high and 13% for 53 coordination numbers. Between like materials the Tauc gap did no better than predicting no change. There were too few cases to judge dielectric constant κ. No formation energy or thermal conductivity was compared.", "properties": {"density": {"bar": "met", "least_change_taken_as_resolved": "10%"}, "Young's modulus": {"bar": "missed, with an error in a change of 20%, against a bar of 13% and 44% for predicting no change", "least_change_taken_as_resolved": "22%"}, "refractive index": {"bar": "missed, with an error in a change of 11%, against a bar of 3.5% and 22% for predicting no change", "least_change_taken_as_resolved": "13%"}, "mean bond length": {"bar": "missed, with an error in a change of 2.7% among films, against a bar of 2% and 22% for predicting no change", "least_change_taken_as_resolved": "4%"}, "mean coordination number": {"bar": "missed, with an error in a change of 13% (15% among films), against a bar of 10% and 69% for predicting no change", "least_change_taken_as_resolved": "17%"}}, "failed": {"Tauc gap, between like materials": "an error in a change of 29%, against a bar of 9% and 24% for predicting no change"}}, "atoms_in_the_cell": {"As": 22, "Ge": 35, "Se": 46}, "density_g_per_cm3": 4.468, "youngs_modulus_gpa": 21.466, "mean_coordination": 2.854, "mean_bond_length_angstrom": 2.43, "formation_energy_ev_per_atom": -0.095, "static_dielectric_constant": 12.13, "refractive_index": 3.031, "tauc_gap_ev": 1.218, "bulk_modulus_gpa": 17.46, "shear_modulus_gpa": 8.288, "electronic_dielectric_constant": 8.5, "hse06_gap_between_levels_at_gamma_ev": 1.317, "failures": [], "structure_from_the_learned_potential": {"cubic_cell_side_angstrom": 14.203, "positions_angstrom": {"As": [[1.592, 9.572, 10.655], [2.806, 7.344, 10.497], [1.929, 5.849, 3.216], [12.957, 11.262, 2.78], [0.065, 13.003, 5.793], [3.456, 11.596, 6.347], [2.216, 13.365, 12.671], [8.459, 3.575, 6.213], [4.809, 11.344, 0.455], [6.641, 11.818, 2.034], [12.935, 10.258, 8.52], [10.593, 11.684, 3.416], [6.825, 6.012, 13.85], [10.432, 12.994, 1.277], [9.367, 7.191, 0.189], [2.802, 0.677, 5.551], [7.092, 6.065, 2.104], [12.231, 8.05, 9.38], [13.78, 13.543, 3.39], [1.444, 1.473, 12.78], [10.285, 8.705, 10.71], [0.327, 2.617, 5.183]], "Ge": [[4.267, 2.679, 5.661], [8.596, 11.533, 0.538], [13.933, 8.063, 11.129], [1.272, 4.939, 5.422], [5.153, 10.364, 7.685], [14.142, 4.788, 2.367], [12.141, 5.847, 3.343], [5.904, 1.973, 7.34], [7.877, 0.461, 7.202], [9.783, 12.806, 11.43], [9.454, 1.571, 3.832], [5.073, 7.829, 4.952], [1.629, 12.963, 2.171], [13.656, 10.734, 5.068], [12.056, 5.281, 5.749], [0.634, 1.443, 10.411], [3.695, 2.549, 12.856], [3.676, 9.962, 4.474], [7.226, 4.074, 10.835], [0.833, 8.017, 2.997], [11.093, 7.463, 12.663], [7.605, 12.7, 8.676], [11.914, 4.285, 14.11], [10.466, 5.424, 1.612], [4.489, 5.572, 13.197], [4.041, 13.684, 0.095], [4.958, 5.528, 3.276], [5.872, 12.89, 10.567], [9.92, 5.445, 6.999], [10.888, 13.831, 4.553], [6.93, 9.394, 2.45], [9.007, 6.924, 9.609], [11.538, 0.98, 12.132], [3.08, 10.905, 2.224], [2.553, 0.936, 8.055]], "Se": [[1.539, 2.964, 8.823], [7.78, 3.955, 13.272], [8.278, 13.801, 5.005], [4.795, 8.034, 7.378], [9.314, 9.241, 1.512], [11.441, 5.181, 11.977], [6.667, 4.225, 7.685], [4.462, 4.17, 11.2], [8.854, 0.518, 1.674], [4.751, 13.446, 5.541], [1.153, 13.609, 9.198], [8.891, 7.551, 7.287], [12.011, 12.829, 12.224], [8.694, 4.208, 2.507], [9.599, 2.006, 7.658], [4.734, 10.841, 9.968], [12.091, 1.886, 0.035], [12.072, 13.543, 6.628], [5.538, 3.124, 3.772], [4.719, 0.968, 9.207], [1.063, 9.539, 8.319], [1.674, 9.256, 1.183], [5.229, 8.18, 1.477], [9.912, 12.233, 9.177], [5.502, 1.067, 13.321], [0.59, 12.575, 0.028], [10.233, 4.887, 9.286], [3.118, 0.586, 1.997], [3.345, 4.722, 6.568], [14.144, 5.074, 0.066], [12.523, 2.032, 10.265], [12.307, 2.929, 5.947], [3.497, 7.686, 12.764], [9.177, 0.867, 11.794], [13.991, 6.243, 6.75], [0.833, 5.978, 10.824], [0.176, 2.487, 2.803], [1.404, 9.128, 5.062], [8.212, 11.267, 12.408], [13.062, 8.599, 13.276], [6.91, 6.564, 10.594], [12.656, 8.115, 2.901], [3.355, 4.088, 0.461], [7.343, 10.991, 7.048], [12.093, 9.561, 6.361], [7.314, 8.773, 4.668]]}}, "structure_relaxed_by_dft": {"cubic_cell_side_angstrom": 14.272, "positions_angstrom": {"As": [[1.593, 9.531, 10.722], [2.708, 7.261, 10.537], [2.004, 6.065, 3.23], [12.907, 11.373, 2.828], [0.013, 13.12, 5.841], [3.377, 11.708, 6.423], [2.207, 13.478, 12.766], [8.689, 3.592, 6.174], [4.758, 11.334, 0.501], [6.598, 11.835, 2.082], [12.943, 10.361, 8.638], [10.547, 11.755, 3.476], [6.94, 6.042, 13.868], [10.406, 13.057, 1.312], [9.434, 7.137, 0.329], [2.846, 0.713, 5.624], [6.974, 6.002, 2.081], [12.236, 8.097, 9.432], [13.826, 13.635, 3.424], [1.518, 1.572, 12.875], [10.277, 8.669, 10.819], [0.459, 2.693, 5.205]], "Ge": [[4.428, 2.593, 5.55], [8.581, 11.585, 0.583], [13.926, 8.088, 11.217], [1.417, 4.998, 5.398], [5.091, 10.467, 7.712], [0.058, 4.873, 2.389], [12.271, 5.85, 3.385], [6.049, 2.034, 7.302], [7.985, 0.495, 7.203], [9.8, 12.892, 11.488], [9.51, 1.627, 3.702], [4.864, 7.837, 4.931], [1.606, 13.043, 2.199], [13.619, 10.871, 5.124], [12.253, 5.334, 5.796], [0.729, 1.56, 10.489], [3.812, 2.538, 12.988], [3.606, 10.08, 4.551], [7.209, 3.968, 10.911], [0.737, 8.135, 3.095], [11.081, 7.408, 12.782], [7.61, 12.786, 8.641], [12.009, 4.266, 14.218], [10.578, 5.368, 1.677], [4.568, 5.659, 13.247], [4.061, 13.703, 0.129], [4.853, 4.831, 2.821], [5.919, 13.08, 10.533], [10.101, 5.483, 7.04], [10.877, 13.94, 4.586], [6.939, 9.397, 2.446], [9.065, 6.874, 9.655], [11.632, 0.995, 12.224], [3.019, 11.007, 2.312], [2.647, 1.08, 8.103]], "Se": [[1.586, 3.09, 8.864], [7.728, 3.868, 13.34], [8.332, 13.944, 4.969], [4.728, 8.161, 7.411], [9.36, 9.301, 1.559], [11.499, 5.14, 12.076], [6.874, 4.269, 7.623], [4.442, 4.173, 11.294], [8.8, 0.516, 1.602], [4.78, 13.505, 5.644], [1.285, 13.805, 9.287], [8.974, 7.545, 7.334], [12.025, 12.891, 12.316], [8.73, 4.208, 2.557], [9.758, 1.982, 7.68], [4.701, 11.085, 9.991], [12.179, 1.864, 0.078], [12.102, 13.74, 6.668], [5.765, 2.693, 3.604], [4.83, 1.151, 9.22], [0.988, 9.594, 8.39], [1.585, 9.378, 1.267], [5.293, 8.206, 1.354], [9.885, 12.238, 9.238], [5.588, 1.033, 13.496], [0.566, 12.681, 0.029], [10.355, 4.879, 9.315], [3.16, 0.54, 2.034], [3.545, 4.647, 6.451], [14.231, 5.104, 0.066], [12.66, 2.034, 10.357], [12.478, 2.954, 5.925], [3.453, 7.704, 12.783], [9.271, 0.919, 11.8], [14.226, 6.268, 6.785], [0.697, 5.956, 10.933], [0.399, 2.574, 2.82], [1.303, 9.287, 5.136], [8.168, 11.439, 12.509], [13.051, 8.601, 13.366], [6.961, 6.469, 10.602], [12.618, 8.146, 2.918], [3.461, 4.137, 0.543], [7.264, 11.092, 7.002], [12.076, 9.685, 6.473], [7.191, 8.734, 4.66]]}}, "run_times": ["melt and quench on a learned NEP in LAMMPS, and an anneal on PET-MAD-S 1.6, 6 runs (97 to 103 atoms): 803 to 1,323 s each on 4 vCPUs (AMD EPYC, Intel Xeon).", "r²SCAN+rVV10 relaxation in VASP, 6 runs (97 to 103 atoms): 557 to 1,378 s each on 16 vCPUs (AMD EPYC, Intel Xeon).", "r²SCAN response to a field in VASP, 4 runs (97 to 103 atoms): 1,178 to 2,532 s each on 16 vCPUs (AMD EPYC, Intel Xeon).", "r²SCAN+rVV10 force constants in VASP, 4 runs (97 to 103 atoms): 598 to 1,073 s each on 16 vCPUs (AMD EPYC, Intel Xeon).", "r²SCAN+rVV10 elastic constants in VASP, 6 runs (97 to 103 atoms): 471 to 1,046 s each on 16 vCPUs (AMD EPYC, Intel Xeon).", "HSE06 levels in VASP, 4 runs (97 to 103 atoms): 141 to 247 s each on 16 vCPUs (AMD EPYC, Intel Xeon).", "r²SCAN optical spectrum in VASP, 4 runs (97 to 103 atoms): 384 to 885 s each on 16 vCPUs (AMD EPYC, Intel Xeon)."]}